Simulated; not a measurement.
{"material": "amorphous Er₀.₆Al₀.₄O₁.₅ on 4H-SiC", "family": "amorphous insulators on GaN and silicon carbide", "design": {"channel": "4H-SiC", "host": "Er", "guest": "Al", "share": 0.4, "nitrogen": 0}, "what": "one periodic stack of amorphous Er₀.₆Al₀.₄O₁.₅ and 4H-SiC(0001), with two interfaces", "formula": "Al16Er24C120H24O72Si120", "method": "Quenched from the melt with the learned potential PET-MAD, and partly relaxed in r²SCAN (our DFT code) with the channel's inner planes held. The barriers use this stack's line-up, HSE06 edges for the channel, and dielectric-dependent PBE0 edges for the vibrating glass. The channel is two mirrored halves, whose backs are capped with hydrogen and face each other across a gap.", "check_against_measurements": {"summary": "Barriers for holes were compared with 18 photoemission values from three groups, mostly of simple oxides on GaN. A change of insulator within one group's values was 0.63 eV off, against 1.03 eV for predicting no change, but among the metal oxides alone it was hardly better than predicting no change. Barriers for electrons failed the same check (1.6 eV off, no better than no change), and oxynitrides, the interface's own dipole and the other properties are unchecked.", "properties": {"barrier for holes": {"bar": "missed, with an error in a change of 0.63 eV, where 0.5 was allowed and predicting no change gives 1.03", "least_change_taken_as_resolved": "0.65 eV"}}, "failed": {"barrier for electrons": "an error in a change of 1.63 eV, against a bar of 0.50 and 1.60 for predicting no change"}}, "known_limit": "Against 12 measured cases on GaN and SiC, ten of this method's conduction edges were within about 0.8 eV, as often high as low. MgO's was about 3 eV too low, and that of an oxide of Al and Ti 1.5 eV too high. So a change in the barrier for electrons between insulators was no better than predicting none. Where our DFT code holds a lanthanide's 4f shell in the core, it uses pslibrary's PAW files with an added f projector. That projector was set by agreement with VASP, so a repeat in VASP isn't wholly independent.", "caveats": ["The learned potential treated Er as Y. DFT has Er with its 4f shell in the core, so the edges leave out any 4f levels.", "By our own rule, a cell is partly crystallised if its cations' strongest Bragg peak is over half a perfect crystal's. Glassy ones have 0.15 to 0.4 of it, and some lie between.", "The hybrid's gaps of these glasses can miss those of real films by about 2 eV either way. Silica's is 9.9 eV against a measured 8.9 (Afanas'ev and Stesmans, 2000), and MgO's barriers on GaN are 2.3 eV for holes and 0.1 for electrons, against a measured 1.2 and 2.8 (Supardan and colleagues, 2019)."], "quench_ps": 13.8, "partly_crystallised": false, "strongest_bragg_peak_of_the_cations": 0.219, "barriers_ev": {"electrons": 0.518, "holes": 2.688}, "r2scan_gap_at_one_k_point_ev": 2.736, "largest_force_left_ev_angstrom": 0.072, "structure_from_learned_potential": {"lattice_angstrom": [[9.228, 5.328, 0.0], [-9.228, 5.328, 0.0], [0.0, 0.0, 45.574]], "sites_fractional": [["Si", 0.0002, 0.5053, 0.6032], ["Si", 0.1729, 0.8379, 0.6018], ["Si", 0.0045, 0.0046, 0.6016], ["Si", 0.1676, 0.3415, 0.5972], ["Si", 0.3316, 0.6704, 0.6009], ["Si", 0.3367, 0.1737, 0.6011], ["Si", 0.5009, 0.5035, 0.6016], ["Si", 0.6643, 0.8388, 0.6023], ["Si", 0.5068, 0.0109, 0.6003], ["Si", 0.6669, 0.3341, 0.6008], ["Si", 0.8372, 0.6696, 0.6028], ["Si", 0.8353, 0.1722, 0.6021], ["C", 0.165, 0.6687, 0.5874], ["C", 0.3365, 0.0072, 0.5878], ["C", 0.1693, 0.171, 0.587], ["C", 0.3379, 0.5067, 0.5867], ["C", 0.499, 0.8385, 0.5874], ["C", 0.5022, 0.3373, 0.5876], ["C", 0.6692, 0.6709, 0.589], ["C", 0.8361, 0.004, 0.5889], ["C", 0.6717, 0.1732, 0.5864], ["C", 0.8333, 0.5022, 0.5885], ["C", 0.0027, 0.8367, 0.5886], ["C", 0.9991, 0.3393, 0.5872], ["Si", 0.1659, 0.6667, 0.5462], ["Si", 0.3337, 0.0011, 0.5462], ["Si", 0.167, 0.1666, 0.5456], ["Si", 0.3348, 0.5018, 0.5456], ["Si", 0.4996, 0.8341, 0.5462], ["Si", 0.5004, 0.3338, 0.5459], ["Si", 0.6673, 0.6674, 0.5468], ["Si", 0.8337, 0.0006, 0.5467], ["Si", 0.6677, 0.1679, 0.5456], ["Si", 0.8335, 0.5003, 0.5465], ["Si", 0.0, 0.8336, 0.5466], ["Si", 0.999, 0.3346, 0.5459], ["C", 0.1667, 0.5, 0.5324], ["C", 0.3333, 0.8333, 0.5324], ["C", 0.1667, 1.0, 0.5324], ["C", 0.3333, 0.3333, 0.5324], ["C", 0.5, 0.6667, 0.5324], ["C", 0.5, 0.1667, 0.5324], ["C", 0.6667, 0.5, 0.5324], ["C", 0.8333, 0.8333, 0.5324], ["C", 0.6667, 1.0, 0.5324], ["C", 0.8333, 0.3333, 0.5324], ["C", 0.0, 0.6667, 0.5324], ["C", 0.0, 0.1667, 0.5324], ["Si", 0.1667, 0.5, 0.4908], ["Si", 0.3333, 0.8333, 0.4908], ["Si", 0.1667, 1.0, 0.4908], ["Si", 0.3333, 0.3333, 0.4908], ["Si", 0.5, 0.6667, 0.4908], ["Si", 0.5, 0.1667, 0.4908], ["Si", 0.6667, 0.5, 0.4908], ["Si", 0.8333, 0.8333, 0.4908], ["Si", 0.6667, 1.0, 0.4908], ["Si", 0.8333, 0.3333, 0.4908], ["Si", 0.0, 0.6667, 0.4908], ["Si", 0.0, 0.1667, 0.4908], ["C", 0.1667, 0.6667, 0.477], ["C", 0.3333, 0.0, 0.477], ["C", 0.1667, 0.1667, 0.477], ["C", 0.3333, 0.5, 0.477], ["C", 0.5, 0.8333, 0.477], ["C", 0.5, 0.3333, 0.477], ["C", 0.6667, 0.6667, 0.477], ["C", 0.8333, 0.0, 0.477], ["C", 0.6667, 0.1667, 0.477], ["C", 0.8333, 0.5, 0.477], ["C", 0.0, 0.8333, 0.477], ["C", 0.0, 0.3333, 0.477], ["Si", 0.1667, 0.6667, 0.4356], ["Si", 0.3333, 0.0, 0.4356], ["Si", 0.1667, 0.1667, 0.4356], ["Si", 0.3333, 0.5, 0.4356], ["Si", 0.5, 0.8333, 0.4356], ["Si", 0.5, 0.3333, 0.4356], ["Si", 0.6667, 0.6667, 0.4356], ["Si", 0.8333, 0.0, 0.4356], ["Si", 0.6667, 0.1667, 0.4356], ["Si", 0.8333, 0.5, 0.4356], ["Si", 0.0, 0.8333, 0.4356], ["Si", 0.0, 0.3333, 0.4356], ["C", 1.0, 0.5, 0.4219], ["C", 0.1667, 0.8333, 0.4219], ["C", 0.0, 0.0, 0.4219], ["C", 0.1667, 0.3333, 0.4219], ["C", 0.3333, 0.6667, 0.4219], ["C", 0.3333, 0.1667, 0.4219], ["C", 0.5, 0.5, 0.4219], ["C", 0.6667, 0.8333, 0.4219], ["C", 0.5, 1.0, 0.4219], ["C", 0.6667, 0.3333, 0.4219], ["C", 0.8333, 0.6667, 0.4219], ["C", 0.8333, 0.1667, 0.4219], ["Si", 1.0, 0.5, 0.3803], ["Si", 0.1667, 0.8333, 0.3803], ["Si", 0.0, 0.0, 0.3803], ["Si", 0.1667, 0.3333, 0.3803], ["Si", 0.3333, 0.6667, 0.3803], ["Si", 0.3333, 0.1667, 0.3803], ["Si", 0.5, 0.5, 0.3803], ["Si", 0.6667, 0.8333, 0.3803], ["Si", 0.5, 1.0, 0.3803], ["Si", 0.6667, 0.3333, 0.3803], ["Si", 0.8333, 0.6667, 0.3803], ["Si", 0.8333, 0.1667, 0.3803], ["C", 0.1667, 0.6667, 0.3665], ["C", 0.3333, 0.0, 0.3665], ["C", 0.1667, 0.1667, 0.3665], ["C", 0.3333, 0.5, 0.3665], ["C", 0.5, 0.8333, 0.3665], ["C", 0.5, 0.3333, 0.3665], ["C", 0.6667, 0.6667, 0.3665], ["C", 0.8333, 0.0, 0.3665], ["C", 0.6667, 0.1667, 0.3665], ["C", 0.8333, 0.5, 0.3665], ["C", 0.0, 0.8333, 0.3665], ["C", 0.0, 0.3333, 0.3665], ["H", 0.1667, 0.6667, 0.343], ["H", 0.3333, 0.0, 0.343], ["H", 0.1667, 0.1667, 0.343], ["H", 0.3333, 0.5, 0.343], ["H", 0.5, 0.8333, 0.343], ["H", 0.5, 0.3333, 0.343], ["H", 0.6667, 0.6667, 0.343], ["H", 0.8333, 0.0, 0.343], ["H", 0.6667, 0.1667, 0.343], ["H", 0.8333, 0.5, 0.343], ["H", 0.0, 0.8333, 0.343], ["H", 0.0, 0.3333, 0.343], ["Si", 0.9949, 0.4913, 0.0004], ["Si", 0.1626, 0.8347, 0.9991], ["Si", 0.0018, 0.0002, 0.001], ["Si", 0.1695, 0.3361, 0.9994], ["Si", 0.3388, 0.6767, 0.9981], ["Si", 0.334, 0.1668, 0.9998], ["Si", 0.5015, 0.5002, 0.9999], ["Si", 0.6665, 0.8302, 0.0006], ["Si", 0.4995, 0.0053, 0.0], ["Si", 0.6677, 0.3378, 0.0003], ["Si", 0.8376, 0.6703, 0.9998], ["Si", 0.8336, 0.1606, 0.9991], ["C", 0.1663, 0.6667, 0.0117], ["C", 0.3313, 0.9987, 0.0138], ["C", 0.168, 0.1691, 0.0136], ["C", 0.3352, 0.5061, 0.0124], ["C", 0.5021, 0.838, 0.0134], ["C", 0.4994, 0.3336, 0.0141], ["C", 0.6681, 0.6656, 0.0139], ["C", 0.8334, 0.9975, 0.014], ["C", 0.6695, 0.169, 0.0128], ["C", 0.8344, 0.5025, 0.0143], ["C", 0.0007, 0.8349, 0.0146], ["C", 0.9993, 0.3275, 0.0137], ["Si", 0.1669, 0.6669, 0.0544], ["Si", 0.3327, 0.9995, 0.0551], ["Si", 0.167, 0.1673, 0.0551], ["Si", 0.3336, 0.5015, 0.0546], ["Si", 0.4999, 0.8339, 0.0551], ["Si", 0.4998, 0.3334, 0.0552], ["Si", 0.6671, 0.6662, 0.0552], ["Si", 0.8334, 0.9998, 0.0554], ["Si", 0.6675, 0.1672, 0.0549], ["Si", 0.8333, 0.5006, 0.0553], ["Si", 0.0002, 0.8335, 0.0555], ["Si", 0.9996, 0.3317, 0.0551], ["C", 0.1667, 0.5, 0.0689], ["C", 0.3333, 0.8333, 0.0689], ["C", 0.1667, 1.0, 0.0689], ["C", 0.3333, 0.3333, 0.0689], ["C", 0.5, 0.6667, 0.0689], ["C", 0.5, 0.1667, 0.0689], ["C", 0.6667, 0.5, 0.0689], ["C", 0.8333, 0.8333, 0.0689], ["C", 0.6667, 1.0, 0.0689], ["C", 0.8333, 0.3333, 0.0689], ["C", 0.0, 0.6667, 0.0689], ["C", 0.0, 0.1667, 0.0689], ["Si", 0.1667, 0.5, 0.1105], ["Si", 0.3333, 0.8333, 0.1105], ["Si", 0.1667, 1.0, 0.1105], ["Si", 0.3333, 0.3333, 0.1105], ["Si", 0.5, 0.6667, 0.1105], ["Si", 0.5, 0.1667, 0.1105], ["Si", 0.6667, 0.5, 0.1105], ["Si", 0.8333, 0.8333, 0.1105], ["Si", 0.6667, 1.0, 0.1105], ["Si", 0.8333, 0.3333, 0.1105], ["Si", 0.0, 0.6667, 0.1105], ["Si", 0.0, 0.1667, 0.1105], ["C", 0.1667, 0.6667, 0.1243], ["C", 0.3333, 0.0, 0.1243], ["C", 0.1667, 0.1667, 0.1243], ["C", 0.3333, 0.5, 0.1243], ["C", 0.5, 0.8333, 0.1243], ["C", 0.5, 0.3333, 0.1243], ["C", 0.6667, 0.6667, 0.1243], ["C", 0.8333, 0.0, 0.1243], ["C", 0.6667, 0.1667, 0.1243], ["C", 0.8333, 0.5, 0.1243], ["C", 0.0, 0.8333, 0.1243], ["C", 0.0, 0.3333, 0.1243], ["Si", 0.1667, 0.6667, 0.1658], ["Si", 0.3333, 0.0, 0.1658], ["Si", 0.1667, 0.1667, 0.1658], ["Si", 0.3333, 0.5, 0.1658], ["Si", 0.5, 0.8333, 0.1658], ["Si", 0.5, 0.3333, 0.1658], ["Si", 0.6667, 0.6667, 0.1658], ["Si", 0.8333, 0.0, 0.1658], ["Si", 0.6667, 0.1667, 0.1658], ["Si", 0.8333, 0.5, 0.1658], ["Si", 0.0, 0.8333, 0.1658], ["Si", 0.0, 0.3333, 0.1658], ["C", 1.0, 0.5, 0.1794], ["C", 0.1667, 0.8333, 0.1794], ["C", 0.0, 0.0, 0.1794], ["C", 0.1667, 0.3333, 0.1794], ["C", 0.3333, 0.6667, 0.1794], ["C", 0.3333, 0.1667, 0.1794], ["C", 0.5, 0.5, 0.1794], ["C", 0.6667, 0.8333, 0.1794], ["C", 0.5, 1.0, 0.1794], ["C", 0.6667, 0.3333, 0.1794], ["C", 0.8333, 0.6667, 0.1794], ["C", 0.8333, 0.1667, 0.1794], ["Si", 1.0, 0.5, 0.221], ["Si", 0.1667, 0.8333, 0.221], ["Si", 0.0, 0.0, 0.221], ["Si", 0.1667, 0.3333, 0.221], ["Si", 0.3333, 0.6667, 0.221], ["Si", 0.3333, 0.1667, 0.221], ["Si", 0.5, 0.5, 0.221], ["Si", 0.6667, 0.8333, 0.221], ["Si", 0.5, 1.0, 0.221], ["Si", 0.6667, 0.3333, 0.221], ["Si", 0.8333, 0.6667, 0.221], ["Si", 0.8333, 0.1667, 0.221], ["C", 0.1667, 0.6667, 0.2348], ["C", 0.3333, 0.0, 0.2348], ["C", 0.1667, 0.1667, 0.2348], ["C", 0.3333, 0.5, 0.2348], ["C", 0.5, 0.8333, 0.2348], ["C", 0.5, 0.3333, 0.2348], ["C", 0.6667, 0.6667, 0.2348], ["C", 0.8333, 0.0, 0.2348], ["C", 0.6667, 0.1667, 0.2348], ["C", 0.8333, 0.5, 0.2348], ["C", 0.0, 0.8333, 0.2348], ["C", 0.0, 0.3333, 0.2348], ["H", 0.1667, 0.6667, 0.2583], ["H", 0.3333, 0.0, 0.2583], ["H", 0.1667, 0.1667, 0.2583], ["H", 0.3333, 0.5, 0.2583], ["H", 0.5, 0.8333, 0.2583], ["H", 0.5, 0.3333, 0.2583], ["H", 0.6667, 0.6667, 0.2583], ["H", 0.8333, 0.0, 0.2583], ["H", 0.6667, 0.1667, 0.2583], ["H", 0.8333, 0.5, 0.2583], ["H", 0.0, 0.8333, 0.2583], ["H", 0.0, 0.3333, 0.2583], ["O", 0.3161, 0.6621, 0.6364], ["Er", 0.1626, 0.8546, 0.8764], ["O", 0.452, 0.2874, 0.6979], ["Er", 0.1803, 0.4918, 0.6693], ["O", 0.544, 0.7878, 0.7902], ["Al", 0.5017, 0.9215, 0.778], ["O", 0.1942, 0.5614, 0.9101], ["O", 0.6488, 0.0918, 0.7709], ["O", 0.8278, 0.1334, 0.9622], ["O", 0.1781, 0.3419, 0.9633], ["O", 0.6685, 0.4967, 0.6787], ["O", 0.838, 0.4388, 0.8082], ["Er", 0.0327, 0.643, 0.8078], ["O", 0.6013, 0.6085, 0.7264], ["O", 0.1907, 0.8456, 0.637], ["O", 0.6211, 0.9616, 0.9178], ["Er", 0.7957, 0.0483, 0.8728], ["Er", 0.4065, 0.8666, 0.6665], ["O", 0.8191, 0.3515, 0.6845], ["O", 0.1744, 0.2701, 0.6841], ["O", 0.1441, 0.8352, 0.9629], ["Er", 0.2364, 0.199, 0.7222], ["O", 0.8521, 0.9535, 0.8184], ["O", 0.0818, 0.9624, 0.7213], ["O", 0.499, 0.1968, 0.8078], ["Er", 0.1141, 0.4177, 0.8734], ["O", 0.7398, 0.6801, 0.8052], ["O", 0.2023, 0.5718, 0.7952], ["Al", 0.8356, 0.7914, 0.8367], ["O", 0.3734, 0.547, 0.8538], ["O", 0.6335, 0.0725, 0.8438], ["O", 0.2675, 0.3933, 0.7439], ["O", 0.6547, 0.3253, 0.6386], ["Er", 0.9382, 0.4903, 0.7261], ["Er", 0.382, 0.6267, 0.7329], ["Al", 0.5116, 0.3488, 0.6585], ["O", 0.4932, 0.0132, 0.9637], ["O", 0.5047, 0.5025, 0.9642], ["O", 0.8501, 0.6635, 0.639], ["Er", 0.6874, 0.5238, 0.9341], ["O", 0.8791, 0.9645, 0.9142], ["Al", 0.7036, 0.1893, 0.6609], ["Er", 0.3976, 0.2663, 0.8816], ["O", 0.6617, 0.824, 0.9649], ["O", 0.1818, 0.041, 0.9168], ["O", 0.992, 0.5076, 0.6397], ["O", 0.4991, 0.4896, 0.6379], ["Er", 0.2121, 0.8657, 0.7377], ["O", 0.2311, 0.3221, 0.8978], ["Er", 0.3456, 0.5111, 0.9329], ["Er", 0.0661, 0.1752, 0.9288], ["Er", 0.5736, 0.1523, 0.7302], ["O", 0.9438, 0.6409, 0.6946], ["O", 0.3266, 0.898, 0.9166], ["Er", 0.2051, 0.3693, 0.7881], ["O", 0.8361, 0.832, 0.6886], ["O", 0.1614, 0.1152, 0.7883], ["O", 0.8306, 0.4592, 0.914], ["Al", 0.5988, 0.4492, 0.7151], ["O", 0.8463, 0.9144, 0.7639], ["O", 0.5656, 0.4413, 0.8529], ["O", 0.166, 0.3418, 0.6328], ["O", 0.669, 0.3467, 0.9648], ["Al", 0.3504, 0.0672, 0.9342], ["O", 0.994, 0.762, 0.9098], ["O", 0.0381, 0.0248, 0.6381], ["O", 0.5033, 0.2138, 0.915], ["O", 0.4111, 0.8512, 0.7451], ["O", 0.8287, 0.1807, 0.6374], ["Al", 0.7576, 0.9611, 0.9404], ["O", 0.9535, 0.2392, 0.8444], ["Al", 0.3527, 0.1822, 0.7861], ["O", 0.4213, 0.6723, 0.6876], ["O", 0.5274, 0.04, 0.6355], ["Al", 0.0312, 0.8852, 0.9386], ["Al", 0.9751, 0.0536, 0.7876], ["O", 0.3634, 0.1088, 0.7516], ["Er", 0.8045, 0.2204, 0.8089], ["O", 0.976, 0.4603, 0.9659], ["Al", 0.4497, 0.8737, 0.9376], ["Er", 0.6313, 0.6918, 0.6705], ["Er", 0.8599, 0.7741, 0.7306], ["Al", 0.468, 0.0601, 0.8329], ["O", 0.0072, 0.6873, 0.7583], ["O", 0.9971, 0.7936, 0.839], ["O", 0.9738, 0.2147, 0.7817], ["Er", 0.7347, 0.2455, 0.93], ["O", 0.5268, 0.5361, 0.9045], ["O", 0.3306, 0.1572, 0.9648], ["O", 0.256, 0.8893, 0.6931], ["O", 0.9172, 0.2336, 0.9032], ["O", 0.3852, 0.9097, 0.8077], ["Er", 0.3591, 0.7031, 0.8275], ["Al", 0.7189, 0.8217, 0.7913], ["Er", 0.052, 0.6155, 0.9325], ["O", 0.3391, 0.2016, 0.6389], ["O", 0.6966, 0.763, 0.861], ["Er", 0.6267, 0.4401, 0.8082], ["O", 0.3582, 0.7046, 0.9606], ["O", 0.1651, 0.6681, 0.8506], ["Er", 0.0468, 0.8552, 0.6711], ["O", 0.5963, 0.0688, 0.6894], ["O", 0.155, 0.5504, 0.7148], ["O", 0.6892, 0.3917, 0.7392], ["O", 0.4123, 0.369, 0.7902], ["Al", 0.8429, 0.5135, 0.6638], ["O", 0.9991, 0.9947, 0.9648], ["Al", 0.1714, 0.1993, 0.6501], ["O", 0.6466, 0.8373, 0.6373], ["O", 0.3434, 0.0612, 0.8578], ["O", 0.8521, 0.684, 0.9637], ["Al", 0.5469, 0.5864, 0.8674]]}, "structure_after_r2scan": {"lattice_angstrom": [[9.228, 5.328, 0.0], [-9.228, 5.328, 0.0], [0.0, 0.0, 45.574]], "sites_fractional": [["Si", 0.9994, 0.5023, 0.603], ["Si", 0.1715, 0.8356, 0.6022], ["Si", 0.0024, 0.0005, 0.6019], ["Si", 0.1662, 0.3381, 0.5978], ["Si", 0.3299, 0.6675, 0.6012], ["Si", 0.3348, 0.1707, 0.6009], ["Si", 0.5, 0.5007, 0.6016], ["Si", 0.6626, 0.834, 0.603], ["Si", 0.5052, 0.0074, 0.6009], ["Si", 0.6655, 0.331, 0.6006], ["Si", 0.8359, 0.666, 0.6029], ["Si", 0.8334, 0.1683, 0.6023], ["C", 0.1643, 0.6668, 0.5875], ["C", 0.3356, 0.0046, 0.588], ["C", 0.1673, 0.1683, 0.5872], ["C", 0.3362, 0.5037, 0.5871], ["C", 0.4982, 0.8356, 0.5879], ["C", 0.5009, 0.3347, 0.5876], ["C", 0.6683, 0.668, 0.5891], ["C", 0.8342, 0.0003, 0.5892], ["C", 0.6698, 0.1697, 0.5866], ["C", 0.8322, 0.4992, 0.5884], ["C", 0.0014, 0.8337, 0.5888], ["C", 0.9983, 0.3361, 0.5874], ["Si", 0.1658, 0.6664, 0.5463], ["Si", 0.3336, 0.0007, 0.5463], ["Si", 0.1666, 0.1662, 0.5457], ["Si", 0.3345, 0.5014, 0.5458], ["Si", 0.4994, 0.8336, 0.5465], ["Si", 0.5002, 0.3333, 0.5459], ["Si", 0.6672, 0.667, 0.5469], ["Si", 0.8334, 0.9998, 0.5469], ["Si", 0.6674, 0.1672, 0.5458], ["Si", 0.8333, 0.4997, 0.5465], ["Si", 0.9998, 0.833, 0.5467], ["Si", 0.9989, 0.334, 0.5461], ["C", 0.1667, 0.5, 0.5324], ["C", 0.3333, 0.8333, 0.5324], ["C", 0.1667, 1.0, 0.5324], ["C", 0.3333, 0.3333, 0.5324], ["C", 0.5, 0.6667, 0.5324], ["C", 0.5, 0.1667, 0.5324], ["C", 0.6667, 0.5, 0.5324], ["C", 0.8333, 0.8333, 0.5324], ["C", 0.6667, 1.0, 0.5324], ["C", 0.8333, 0.3333, 0.5324], ["C", 0.0, 0.6667, 0.5324], ["C", 0.0, 0.1667, 0.5324], ["Si", 0.1667, 0.5, 0.4908], ["Si", 0.3333, 0.8333, 0.4908], ["Si", 0.1667, 1.0, 0.4908], ["Si", 0.3333, 0.3333, 0.4908], ["Si", 0.5, 0.6667, 0.4908], ["Si", 0.5, 0.1667, 0.4908], ["Si", 0.6667, 0.5, 0.4908], ["Si", 0.8333, 0.8333, 0.4908], ["Si", 0.6667, 1.0, 0.4908], ["Si", 0.8333, 0.3333, 0.4908], ["Si", 0.0, 0.6667, 0.4908], ["Si", 0.0, 0.1667, 0.4908], ["C", 0.1667, 0.6667, 0.477], ["C", 0.3333, 0.0, 0.477], ["C", 0.1667, 0.1667, 0.477], ["C", 0.3333, 0.5, 0.477], ["C", 0.5, 0.8333, 0.477], ["C", 0.5, 0.3333, 0.477], ["C", 0.6667, 0.6667, 0.477], ["C", 0.8333, 0.0, 0.477], ["C", 0.6667, 0.1667, 0.477], ["C", 0.8333, 0.5, 0.477], ["C", 0.0, 0.8333, 0.477], ["C", 0.0, 0.3333, 0.477], ["Si", 0.1667, 0.6667, 0.4356], ["Si", 0.3333, 0.0, 0.4356], ["Si", 0.1667, 0.1667, 0.4356], ["Si", 0.3333, 0.5, 0.4356], ["Si", 0.5, 0.8333, 0.4356], ["Si", 0.5, 0.3333, 0.4356], ["Si", 0.6667, 0.6667, 0.4356], ["Si", 0.8333, 0.0, 0.4356], ["Si", 0.6667, 0.1667, 0.4356], ["Si", 0.8333, 0.5, 0.4356], ["Si", 0.0, 0.8333, 0.4356], ["Si", 0.0, 0.3333, 0.4356], ["C", 1.0, 0.5, 0.4219], ["C", 0.1667, 0.8333, 0.4219], ["C", 0.0, 0.0, 0.4219], ["C", 0.1667, 0.3333, 0.4219], ["C", 0.3333, 0.6667, 0.4219], ["C", 0.3333, 0.1667, 0.4219], ["C", 0.5, 0.5, 0.4219], ["C", 0.6667, 0.8333, 0.4219], ["C", 0.5, 1.0, 0.4219], ["C", 0.6667, 0.3333, 0.4219], ["C", 0.8333, 0.6667, 0.4219], ["C", 0.8333, 0.1667, 0.4219], ["Si", 1.0, 0.5, 0.3803], ["Si", 0.1667, 0.8333, 0.3803], ["Si", 0.0, 0.0, 0.3803], ["Si", 0.1667, 0.3333, 0.3803], ["Si", 0.3333, 0.6667, 0.3803], ["Si", 0.3333, 0.1667, 0.3803], ["Si", 0.5, 0.5, 0.3803], ["Si", 0.6667, 0.8333, 0.3803], ["Si", 0.5, 1.0, 0.3803], ["Si", 0.6667, 0.3333, 0.3803], ["Si", 0.8333, 0.6667, 0.3803], ["Si", 0.8333, 0.1667, 0.3803], ["C", 0.1667, 0.6667, 0.3665], ["C", 0.3333, 0.0, 0.3665], ["C", 0.1667, 0.1667, 0.3665], ["C", 0.3333, 0.5, 0.3665], ["C", 0.5, 0.8333, 0.3665], ["C", 0.5, 0.3333, 0.3665], ["C", 0.6667, 0.6667, 0.3665], ["C", 0.8333, 0.0, 0.3665], ["C", 0.6667, 0.1667, 0.3665], ["C", 0.8333, 0.5, 0.3665], ["C", 0.0, 0.8333, 0.3665], ["C", 0.0, 0.3333, 0.3665], ["H", 0.1667, 0.6667, 0.343], ["H", 0.3333, 0.0, 0.343], ["H", 0.1667, 0.1667, 0.343], ["H", 0.3333, 0.5, 0.343], ["H", 0.5, 0.8333, 0.343], ["H", 0.5, 0.3333, 0.343], ["H", 0.6667, 0.6667, 0.343], ["H", 0.8333, 0.0, 0.343], ["H", 0.6667, 0.1667, 0.343], ["H", 0.8333, 0.5, 0.343], ["H", 0.0, 0.8333, 0.343], ["H", 0.0, 0.3333, 0.343], ["Si", 0.9951, 0.491, 0.0005], ["Si", 0.1626, 0.8324, 0.9994], ["Si", 0.0004, 0.9977, 0.001], ["Si", 0.1668, 0.3313, 0.9994], ["Si", 0.3369, 0.6707, 0.9981], ["Si", 0.3326, 0.1639, 0.9997], ["Si", 0.5011, 0.4978, 0.9998], ["Si", 0.6649, 0.8283, 0.0007], ["Si", 0.4951, 0.9994, 1.0], ["Si", 0.6662, 0.335, 0.9999], ["Si", 0.8372, 0.6698, 0.9997], ["Si", 0.8312, 0.1582, 0.9989], ["C", 0.1662, 0.6648, 0.0118], ["C", 0.3302, 0.9968, 0.014], ["C", 0.1667, 0.166, 0.0136], ["C", 0.3335, 0.5016, 0.0122], ["C", 0.4999, 0.8343, 0.0133], ["C", 0.4986, 0.3311, 0.0139], ["C", 0.6674, 0.6642, 0.0138], ["C", 0.8323, 0.9958, 0.0139], ["C", 0.6665, 0.1654, 0.0122], ["C", 0.8332, 0.5008, 0.0139], ["C", 0.0003, 0.833, 0.0146], ["C", 0.9977, 0.3258, 0.0135], ["Si", 0.167, 0.6666, 0.0544], ["Si", 0.3324, 0.9992, 0.0552], ["Si", 0.1667, 0.1667, 0.055], ["Si", 0.3332, 0.5006, 0.0546], ["Si", 0.4994, 0.8333, 0.055], ["Si", 0.4997, 0.3329, 0.0551], ["Si", 0.6671, 0.666, 0.0551], ["Si", 0.8333, 0.9995, 0.0553], ["Si", 0.6668, 0.1665, 0.0547], ["Si", 0.833, 0.5005, 0.0551], ["Si", 0.0, 0.8331, 0.0555], ["Si", 0.9992, 0.3311, 0.055], ["C", 0.1667, 0.5, 0.0689], ["C", 0.3333, 0.8333, 0.0689], ["C", 0.1667, 1.0, 0.0689], ["C", 0.3333, 0.3333, 0.0689], ["C", 0.5, 0.6667, 0.0689], ["C", 0.5, 0.1667, 0.0689], ["C", 0.6667, 0.5, 0.0689], ["C", 0.8333, 0.8333, 0.0689], ["C", 0.6667, 1.0, 0.0689], ["C", 0.8333, 0.3333, 0.0689], ["C", 0.0, 0.6667, 0.0689], ["C", 0.0, 0.1667, 0.0689], ["Si", 0.1667, 0.5, 0.1105], ["Si", 0.3333, 0.8333, 0.1105], ["Si", 0.1667, 1.0, 0.1105], ["Si", 0.3333, 0.3333, 0.1105], ["Si", 0.5, 0.6667, 0.1105], ["Si", 0.5, 0.1667, 0.1105], ["Si", 0.6667, 0.5, 0.1105], ["Si", 0.8333, 0.8333, 0.1105], ["Si", 0.6667, 1.0, 0.1105], ["Si", 0.8333, 0.3333, 0.1105], ["Si", 0.0, 0.6667, 0.1105], ["Si", 0.0, 0.1667, 0.1105], ["C", 0.1667, 0.6667, 0.1243], ["C", 0.3333, 0.0, 0.1243], ["C", 0.1667, 0.1667, 0.1243], ["C", 0.3333, 0.5, 0.1243], ["C", 0.5, 0.8333, 0.1243], ["C", 0.5, 0.3333, 0.1243], ["C", 0.6667, 0.6667, 0.1243], ["C", 0.8333, 0.0, 0.1243], ["C", 0.6667, 0.1667, 0.1243], ["C", 0.8333, 0.5, 0.1243], ["C", 0.0, 0.8333, 0.1243], ["C", 0.0, 0.3333, 0.1243], ["Si", 0.1667, 0.6667, 0.1658], ["Si", 0.3333, 0.0, 0.1658], ["Si", 0.1667, 0.1667, 0.1658], ["Si", 0.3333, 0.5, 0.1658], ["Si", 0.5, 0.8333, 0.1658], ["Si", 0.5, 0.3333, 0.1658], ["Si", 0.6667, 0.6667, 0.1658], ["Si", 0.8333, 0.0, 0.1658], ["Si", 0.6667, 0.1667, 0.1658], ["Si", 0.8333, 0.5, 0.1658], ["Si", 0.0, 0.8333, 0.1658], ["Si", 0.0, 0.3333, 0.1658], ["C", 1.0, 0.5, 0.1794], ["C", 0.1667, 0.8333, 0.1794], ["C", 0.0, 0.0, 0.1794], ["C", 0.1667, 0.3333, 0.1794], ["C", 0.3333, 0.6667, 0.1794], ["C", 0.3333, 0.1667, 0.1794], ["C", 0.5, 0.5, 0.1794], ["C", 0.6667, 0.8333, 0.1794], ["C", 0.5, 1.0, 0.1794], ["C", 0.6667, 0.3333, 0.1794], ["C", 0.8333, 0.6667, 0.1794], ["C", 0.8333, 0.1667, 0.1794], ["Si", 1.0, 0.5, 0.221], ["Si", 0.1667, 0.8333, 0.221], ["Si", 0.0, 0.0, 0.221], ["Si", 0.1667, 0.3333, 0.221], ["Si", 0.3333, 0.6667, 0.221], ["Si", 0.3333, 0.1667, 0.221], ["Si", 0.5, 0.5, 0.221], ["Si", 0.6667, 0.8333, 0.221], ["Si", 0.5, 1.0, 0.221], ["Si", 0.6667, 0.3333, 0.221], ["Si", 0.8333, 0.6667, 0.221], ["Si", 0.8333, 0.1667, 0.221], ["C", 0.1667, 0.6667, 0.2348], ["C", 0.3333, 0.0, 0.2348], ["C", 0.1667, 0.1667, 0.2348], ["C", 0.3333, 0.5, 0.2348], ["C", 0.5, 0.8333, 0.2348], ["C", 0.5, 0.3333, 0.2348], ["C", 0.6667, 0.6667, 0.2348], ["C", 0.8333, 0.0, 0.2348], ["C", 0.6667, 0.1667, 0.2348], ["C", 0.8333, 0.5, 0.2348], ["C", 0.0, 0.8333, 0.2348], ["C", 0.0, 0.3333, 0.2348], ["H", 0.1667, 0.6667, 0.2583], ["H", 0.3333, 0.0, 0.2583], ["H", 0.1667, 0.1667, 0.2583], ["H", 0.3333, 0.5, 0.2583], ["H", 0.5, 0.8333, 0.2583], ["H", 0.5, 0.3333, 0.2583], ["H", 0.6667, 0.6667, 0.2583], ["H", 0.8333, 0.0, 0.2583], ["H", 0.6667, 0.1667, 0.2583], ["H", 0.8333, 0.5, 0.2583], ["H", 0.0, 0.8333, 0.2583], ["H", 0.0, 0.3333, 0.2583], ["O", 0.3131, 0.6579, 0.6369], ["Er", 0.1542, 0.8264, 0.8758], ["O", 0.4399, 0.2778, 0.697], ["Er", 0.1747, 0.486, 0.6683], ["O", 0.5321, 0.7526, 0.7905], ["Al", 0.4944, 0.8906, 0.7792], ["O", 0.1873, 0.5387, 0.9104], ["O", 0.6397, 0.0633, 0.7718], ["O", 0.8213, 0.1289, 0.9619], ["O", 0.1726, 0.33, 0.9631], ["O", 0.6635, 0.4848, 0.6788], ["O", 0.8218, 0.4075, 0.8092], ["Er", 0.015, 0.6093, 0.8083], ["O", 0.5971, 0.5908, 0.7266], ["O", 0.1881, 0.8428, 0.6375], ["O", 0.6165, 0.9532, 0.9177], ["Er", 0.7939, 0.0407, 0.8743], ["Er", 0.4042, 0.8566, 0.667], ["O", 0.8181, 0.3425, 0.6837], ["O", 0.1645, 0.254, 0.6848], ["O", 0.1479, 0.8353, 0.9629], ["Er", 0.2291, 0.1821, 0.7214], ["O", 0.8385, 0.9169, 0.8194], ["O", 0.0764, 0.9427, 0.7202], ["O", 0.484, 0.1645, 0.8078], ["Er", 0.1109, 0.3962, 0.8742], ["O", 0.7267, 0.6417, 0.8066], ["O", 0.1795, 0.5325, 0.7962], ["Al", 0.822, 0.7557, 0.8382], ["O", 0.3583, 0.5199, 0.8548], ["O", 0.6341, 0.0608, 0.8447], ["O", 0.2558, 0.3694, 0.7445], ["O", 0.6533, 0.3214, 0.6384], ["Er", 0.931, 0.4749, 0.7246], ["Er", 0.3653, 0.6018, 0.7322], ["Al", 0.5065, 0.341, 0.6582], ["O", 0.4763, 0.9954, 0.9633], ["O", 0.5072, 0.5, 0.9642], ["O", 0.8475, 0.656, 0.6392], ["Er", 0.69, 0.5205, 0.9347], ["O", 0.8731, 0.9551, 0.9141], ["Al", 0.6977, 0.1775, 0.6613], ["Er", 0.3779, 0.2248, 0.8854], ["O", 0.6582, 0.8214, 0.965], ["O", 0.1788, 0.0273, 0.9172], ["O", 0.9919, 0.5026, 0.6396], ["O", 0.499, 0.4858, 0.6381], ["Er", 0.2031, 0.8459, 0.7376], ["O", 0.2234, 0.3018, 0.8988], ["Er", 0.3392, 0.4918, 0.9337], ["Er", 0.061, 0.1614, 0.9294], ["Er", 0.5668, 0.1293, 0.7328], ["O", 0.9375, 0.6283, 0.6947], ["O", 0.3109, 0.8651, 0.9167], ["Er", 0.1915, 0.3368, 0.7881], ["O", 0.8299, 0.8165, 0.6887], ["O", 0.1496, 0.084, 0.7892], ["O", 0.8272, 0.4496, 0.9145], ["Al", 0.5921, 0.4303, 0.715], ["O", 0.836, 0.8798, 0.765], ["O", 0.536, 0.3952, 0.8548], ["O", 0.1639, 0.3359, 0.6336], ["O", 0.6689, 0.3438, 0.9642], ["Al", 0.3381, 0.0369, 0.9371], ["O", 0.991, 0.7491, 0.9099], ["O", 0.0347, 0.016, 0.6384], ["O", 0.4949, 0.1778, 0.916], ["O", 0.3935, 0.8202, 0.747], ["O", 0.8247, 0.1729, 0.6376], ["Al", 0.7542, 0.957, 0.9405], ["O", 0.9478, 0.2161, 0.8452], ["Al", 0.3405, 0.1543, 0.7863], ["O", 0.4158, 0.6594, 0.688], ["O", 0.5245, 0.0324, 0.6364], ["Al", 0.0197, 0.8673, 0.9396], ["Al", 0.9619, 0.0194, 0.789], ["O", 0.3544, 0.0874, 0.7509], ["Er", 0.7986, 0.1953, 0.81], ["O", 0.9805, 0.4645, 0.9659], ["Al", 0.4454, 0.8569, 0.9374], ["Er", 0.6251, 0.6789, 0.671], ["Er", 0.854, 0.7548, 0.7298], ["Al", 0.4616, 0.0344, 0.834], ["O", 0.0012, 0.6636, 0.7578], ["O", 0.9858, 0.7601, 0.8396], ["O", 0.9623, 0.1813, 0.7832], ["Er", 0.7255, 0.2361, 0.9298], ["O", 0.5155, 0.5064, 0.9061], ["O", 0.3279, 0.1506, 0.9646], ["O", 0.2461, 0.8607, 0.6935], ["O", 0.9126, 0.2225, 0.9035], ["O", 0.3855, 0.8801, 0.8101], ["Er", 0.3398, 0.6663, 0.8267], ["Al", 0.7065, 0.7828, 0.792], ["Er", 0.0541, 0.6053, 0.9314], ["O", 0.3359, 0.1974, 0.6386], ["O", 0.6811, 0.7189, 0.8621], ["Er", 0.6076, 0.4041, 0.8115], ["O", 0.3551, 0.6892, 0.9605], ["O", 0.1538, 0.6398, 0.8505], ["Er", 0.0406, 0.841, 0.6714], ["O", 0.59, 0.0589, 0.6905], ["O", 0.1456, 0.5272, 0.714], ["O", 0.6819, 0.3643, 0.7373], ["O", 0.3993, 0.34, 0.7913], ["Al", 0.8367, 0.5017, 0.6631], ["O", 0.996, 0.9887, 0.9646], ["Al", 0.1658, 0.1904, 0.6505], ["O", 0.6426, 0.8247, 0.6381], ["O", 0.3332, 0.031, 0.8588], ["O", 0.8542, 0.6878, 0.9631], ["Al", 0.5274, 0.5476, 0.8686]]}, "definitions": "The barrier for holes is the channel's valence edge less the insulator's, and that for electrons is the insulator's conduction edge less the channel's. By our own rule, the glass's valence edge passes over one filled level for every 20 anions, which in oxides usually puts it 0.2 to 0.7 eV under the highest, and with nitrogen can put it further. Its conduction edge passes over up to as many empty levels that are spread over fewer than ten atoms.", "run_times": ["r²SCAN and HSE06 on the channel's crystal in our DFT code (8 atoms): 8 s on 16 vCPUs (Intel Xeon).", "melt, quench and vibrations of the glass with PET-MAD, 6 runs (105 atoms): 2,084 to 3,190 s each on 4 vCPUs (AMD EPYC).", "r²SCAN relaxation of the glass in our DFT code, 6 runs (105 atoms): 154 to 418 s each on 16 vCPUs (Intel Xeon).", "levels of the glass in our DFT code, once with HSE06 and twice with dielectric-dependent PBE0, 6 runs (105 atoms): 184 to 761 s each on 16 vCPUs (AMD EPYC, Intel Xeon).", "melt and quench of the insulator on the channel with PET-MAD, 10 runs (280 atoms): 566 to 3,637 s each on 16 vCPUs (AMD EPYC, Intel Xeon).", "r²SCAN relaxation of the stack in our DFT code, 10 runs (376 atoms): 188 to 374 s each on 16 vCPUs (AMD EPYC, Intel Xeon)."]}